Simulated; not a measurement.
{"title": "Ge (adatom) + Al (top layer) → Ge (top layer) + Al (adatom), on AlN(11-20), with its path", "sort": "an adatom's exchange into the top layer", "process": "epitaxy on AlN from the vapour, or its doping, pretreatment or contamination", "equation": "Ge (adatom) + Al (top layer) → Ge (top layer) + Al (adatom)", "surface": "AlN(11-20): the unreconstructed a-plane. It is clean. Before the step it holds one adatom, in the lowest place that was found outside the top layer. The displaced atom ends wherever the lowest path that was found leaves it, which needn't be its own lowest place.", "series": [{"series": "an adatom's exchange into the top layer, as the dopant changes (its sublattice: cation sites; crystal: AlN; face: (11-20); cover: none)", "what_changes": "the dopant", "here": "Ge"}, {"series": "an adatom's exchange into the top layer, as the crystal changes (dopant: Ge; its sublattice: cation sites; face: (11-20); cover: none)", "what_changes": "the crystal", "here": "AlN"}, {"series": "an adatom's exchange into the top layer, as the face changes (dopant: Ge; its sublattice: cation sites; crystal: AlN; cover: none)", "what_changes": "the face", "here": "(11-20)"}], "method": {"slab": "The slab has 5 atomic layers, and was built at the bulk's r²SCAN+rVV10 lattice constants. Its lowest layer is held, as is the underside's ending of H. The top's reconstruction and cover were chosen, and weren't tested against others. For this record DFT relaxed all but the 32 held atoms of the slab's 97 (Al₄₀GeN₄₀H₁₆), in a periodic cell of 10.75 by 9.95 Å at 90° (1.07 nm²) that is 22.5 Å high.", "dft": "Plane-wave PAW DFT in our DFT code, with a cutoff of 510 eV (around which the plane waves fade out), a 2×2 mesh of k-points shifted from Γ by 0.5 and 0.5 of a step, Gaussian smearing of 0.02 eV and a dipole correction. Structures were converged on r²SCAN+rVV10's own forces, to 0.03 eV/Å unless a doubt says otherwise, by our optimiser, in which a learned potential only chooses the next point. Each energy is then a single point with a search for lower electronic states, magnetic ones included. The values in HSE06-D3(BJ), rev-vdW-DF2 and RPBE are such single points on r²SCAN+rVV10's structures, and not those methods' own minima or saddles. RPBE has no dispersion term, so can put a state that dispersion binds, as it does a large adsorbed molecule, far too high.", "search": "Paths were searched with the potential PET-MAD (PET-MAD-S 1.6, learned from r²SCAN without spin), with D3(BJ) added. It relaxed 32 chains of images to 8 given ends, and found 32 paths, repeats included. 2 of the lowest paths were then tried in DFT. The record gives one that runs downhill from the gas if there is one, and otherwise the lowest, preferring those without side reactions. Each saddle has a negative curvature in DFT, and was followed down on both sides. A lower path, or another reaction altogether, may exist.", "zero_point_terms": "They are harmonic, from the vibrations of 7 atoms at and around the reacting bonds, with all the others held. Each is for r²SCAN+rVV10's own states, and needn't suit a method whose value is between others.", "warnings": "The optimiser's points go through the program's interface for dynamics, which can warn of a trajectory's energy whenever the search jumps to an unrelated structure. A real change of electronic state at a given structure shows against its single point, and is then listed as a doubt."}, "known_errors": ["This sort of step hasn't been checked against measurements. Where 17 of our saddles' energies from the gas were set against experiments, mostly for small molecules on silicon and metals, r²SCAN+rVV10 was off by 0.38 eV on average (70% of their mean size), and too low in 16. On the same structures the error was 0.30 eV (55%) in rev-vdW-DF2, 0.28 eV (51%) in RPBE.", "In 94 random steps of this kind, a second search with two to four times the tries found a path more than 0.1 eV lower, or one with no barrier, in 6, where barriers averaged 1.0 eV. Six slower ones hadn't ended, and neither search can find a mechanism that wasn't among its routes.", "On our structures, mostly of non-metals, VASP's single points repeated 133 of r²SCAN+rVV10's barriers to 0.008 eV on average (1% of their mean size), and 159 reaction energies to 0.012 eV (1%). A finer k-mesh moved such values by under 0.01 eV on average (under 1%), and by 0.17 eV at most.", "Energies are electronic ones, extrapolated to no smearing, with no zero-point, thermal or entropy terms and no spin–orbit coupling. They hold for this slab and coverage, and the slab's size wasn't varied for this case."], "doubts": ["Some of these results are doubtful; see the notes after them."], "reacting_bonds": {"site_and_mechanism": "the Ge adatom takes a top Al atom's place, and pushes it out onto the surface"}, "outcome": "Two saddles were found on the path.", "values": [{"quantity": "barrier", "definition": "The energy of saddle 2 less that of the surface before the step. It's the path's largest rise from a minimum to a later saddle.", "eV": {"r²SCAN+rVV10": 2.63, "HSE06-D3(BJ)": 2.67, "rev-vdW-DF2": 2.53, "RPBE": 2.5}, "agreement": "The slab's 3 methods with dispersion span 0.14 eV, or 5% of r²SCAN+rVV10's value.", "zero_point_term_to_add_eV": {"r²SCAN+rVV10": -0.05}}, {"quantity": "reverse barrier", "definition": "The energy of saddle 2 less that of the path's end. It's the largest such rise on the way back from the path's end.", "eV": {"r²SCAN+rVV10": 1.45, "HSE06-D3(BJ)": 1.55, "rev-vdW-DF2": 1.39, "RPBE": 1.35}, "agreement": "The slab's 3 methods with dispersion span 0.16 eV, or 11% of r²SCAN+rVV10's value.", "zero_point_term_to_add_eV": {"r²SCAN+rVV10": -0.03}}, {"quantity": "reaction energy", "definition": "The energy of the path's end less that of the surface before the step. It's negative where the step releases energy. The product is the minimum in which this path ends, and may not be the lowest.", "eV": {"r²SCAN+rVV10": 1.18, "HSE06-D3(BJ)": 1.12, "rev-vdW-DF2": 1.14, "RPBE": 1.15}, "agreement": "The slab's 3 methods with dispersion agree on the sign, and span 0.06 eV, or 5% of r²SCAN+rVV10's value. RPBE, without dispersion, has the same sign as r²SCAN+rVV10.", "zero_point_term_to_add_eV": {"r²SCAN+rVV10": -0.02}}], "rate_constants": {"about": "log₁₀ of rates in s⁻¹ over one saddle at one site, by harmonic transition-state theory. Each takes its method's energies, and r²SCAN+rVV10's quantum vibrations of the atoms that the zero-point terms cover, with those under 50 cm⁻¹ raised to that. The spread is that of the methods with dispersion. It isn't the whole error, since tunnelling, other paths, anharmonic motion and the other atoms' entropy are left out. None is given where a barrier is too low for the theory, or from a molecule that the method binds by under 3kT. They haven't been checked against measurements, and aren't rates of growth or etching.", "tables": [{"of": "From the surface before the step over saddle 2.", "rates": [{"celsius": 1100, "log10_per_second": {"r²SCAN+rVV10": 3.6, "HSE06-D3(BJ)": 3.4, "rev-vdW-DF2": 3.9, "RPBE": 4.0}, "spread_in_decades": 0.5}, {"celsius": 1350, "log10_per_second": {"r²SCAN+rVV10": 5.0, "HSE06-D3(BJ)": 4.9, "rev-vdW-DF2": 5.4, "RPBE": 5.4}, "spread_in_decades": 0.5}, {"celsius": 1600, "log10_per_second": {"r²SCAN+rVV10": 6.1, "HSE06-D3(BJ)": 6.0, "rev-vdW-DF2": 6.4, "RPBE": 6.5}, "spread_in_decades": 0.4}]}, {"of": "Backwards from the path's end over saddle 2.", "rates": [{"celsius": 1100, "log10_per_second": {"r²SCAN+rVV10": 7.8, "HSE06-D3(BJ)": 7.4, "rev-vdW-DF2": 8.0, "RPBE": 8.2}, "spread_in_decades": 0.6}, {"celsius": 1350, "log10_per_second": {"r²SCAN+rVV10": 8.6, "HSE06-D3(BJ)": 8.3, "rev-vdW-DF2": 8.8, "RPBE": 8.9}, "spread_in_decades": 0.5}, {"celsius": 1600, "log10_per_second": {"r²SCAN+rVV10": 9.2, "HSE06-D3(BJ)": 8.9, "rev-vdW-DF2": 9.4, "RPBE": 9.5}, "spread_in_decades": 0.5}]}]}, "notes": ["Where two minima follow each other on the path, the saddle between them wasn't located. They can differ in conformation or in bonding."], "states": {"about": "All of these are r²SCAN+rVV10's, unless a key names another method. An atom's number is its place in the cell, and a bonded neighbour is any atom within about 1.3 times the sum of the covalent radii, which at a saddle can be a mere contact. Energies count from the surface before the step, with any arriving gas far away. An imaginary wavenumber is from DFT's curvature along a direction that the optimiser's model gave, so its size is a lower limit. Atoms' moments are Hirshfeld's. A slab's gap and edges are those of the whole thin slab at its k-points, surface states and underside included, so they aren't the material's own. Those points omit Γ, so they can overstate even the slab's gap, and serve only to compare states. The dipole is the whole cell's, and is positive where its positive end is on top.", "in_order": [{"state": "the surface before the step", "is": "a minimum", "energy_eV": 0.0, "bonded_neighbours_Å": {"Al14": "N16 1.82, N11 1.84, N28 1.96, Ge97 2.64", "Ge97": "N8 2.10, Al10 2.63, Al14 2.64"}, "bader_charges_e": {"Al14": 2.38, "Ge97": -0.17}, "gap_eV": {"r²SCAN+rVV10": 1.58, "HSE06-D3(BJ)": 2.21}, "band_edges_from_the_vacuum_eV": {"r²SCAN+rVV10": {"highest_filled": -4.81, "lowest_empty": -3.23}, "HSE06-D3(BJ)": {"highest_filled": -5.09, "lowest_empty": -2.88}}, "dipole_e_Å": 0.83}, {"state": "the path's start", "is": "a minimum", "energy_eV": 0.0}, {"state": "saddle 1", "is": "a saddle", "energy_eV": 0.76, "imaginary_wavenumber_per_cm": 71, "bonded_neighbours_Å": {"Al14": "N16 1.83, N11 1.87, N28 1.92, Ge97 2.58", "Ge97": "N8 2.07, Al14 2.58, Al9 2.65"}, "bader_charges_e": {"Al14": 2.35, "Ge97": -0.09}, "gap_eV": {"r²SCAN+rVV10": 1.23, "HSE06-D3(BJ)": 1.7}, "dipole_e_Å": 0.64, "other_bonds_since_the_reactants": "Al9–Ge97 formed, and Al10–Ge97 parted"}, {"state": "intermediate 1", "is": "a minimum", "energy_eV": 0.68, "other_bonds_since_the_reactants": "Al9–Ge97 and N11–Ge97 formed, and Al10–Ge97 parted"}, {"state": "intermediate 2", "is": "a minimum", "energy_eV": 2.52, "other_bonds_since_the_reactants": "N8–Al14, Al10–Al14, N11–Ge97 and N16–Ge97 formed, and N8–Ge97, Al10–Ge97, N11–Al14 and Al14–N16 parted"}, {"state": "saddle 2", "is": "a saddle", "energy_eV": 2.63, "imaginary_wavenumber_per_cm": 198, "bonded_neighbours_Å": {"Al14": "N8 2.00, N28 2.27, Ge97 2.53, Al10 2.67", "Ge97": "N16 1.86, N11 1.89, Al14 2.53"}, "bader_charges_e": {"Al14": 1.25, "Ge97": 0.73}, "moments_muB": {"cell": 0.0, "Ge97": -0.3, "Al10": 0.18}, "gap_eV": {"r²SCAN+rVV10": 0.88, "HSE06-D3(BJ)": 1.23}, "dipole_e_Å": 0.69, "other_bonds_since_the_reactants": "N8–Al14, Al10–Al14, N11–Ge97 and N16–Ge97 formed, and N8–Ge97, Al10–Ge97, N11–Al14 and Al14–N16 parted"}, {"state": "the path's end", "is": "a minimum", "energy_eV": 1.18, "bonded_neighbours_Å": {"Al14": "N8 1.96, Ge97 2.61, Al10 2.69", "Ge97": "N16 1.86, N11 1.90, N28 2.06, Al14 2.61"}, "bader_charges_e": {"Al14": 0.8, "Ge97": 1.01}, "gap_eV": {"r²SCAN+rVV10": 2.08, "HSE06-D3(BJ)": 2.6}, "dipole_e_Å": 0.77, "other_bonds_since_the_reactants": "N8–Al14, Al10–Al14, N11–Ge97, N16–Ge97 and N28–Ge97 formed, and N8–Ge97, Al10–Ge97, N11–Al14, Al14–N16 and Al14–N28 parted"}]}, "structures": {"about": "Positions in Å of the reacting groups and the atoms that hold them, with the vacuum along +z. The slab is periodic in its plane, so two bonded atoms may be printed a cell apart. The minima and saddles are r²SCAN+rVV10's.", "the path's start": "N8 9.78 4.41 13.52; Al9 11.49 5.13 13.32; Al10 6.22 5.01 13.48; N11 11.62 6.88 13.50; Al14 9.90 7.52 13.54; N16 9.84 9.34 13.50; N28 8.96 6.87 11.96; Ge97 8.49 5.61 14.67", "saddle 1": "N8 9.86 4.38 13.50; Al9 11.61 5.04 13.33; Al10 6.10 5.09 13.32; N11 11.61 6.81 13.46; Al14 9.88 7.51 13.52; N16 9.85 9.33 13.50; N28 8.95 6.89 11.96; Ge97 9.80 5.55 15.20", "saddle 2": "N8 9.81 4.48 13.45; Al9 11.50 5.19 13.29; Al10 6.19 5.06 13.44; N11 11.74 6.93 13.57; Al14 8.62 5.94 14.11; N16 9.97 9.42 13.56; N28 8.87 6.76 12.00; Ge97 10.30 7.81 14.42", "the path's end": "N8 9.82 4.40 13.54; Al9 11.52 5.12 13.30; Al10 6.21 5.05 13.52; N11 11.61 6.88 13.47; Al14 8.60 5.37 14.72; N16 9.86 9.31 13.49; N28 8.96 6.87 11.95; Ge97 9.82 7.46 13.72"}, "notes_on_the_results": {"doubts": ["Intermediate 2 lies 1.84 eV above intermediate 1. No path up to it was converged, so a higher saddle may lie there.", "The program warned of the electronic state or energy of intermediate 2 (unconfirmed state)."]}, "run_times": ["relaxations with the learned potential PET-MAD and D3(BJ), 5 runs (97 atoms): 51 to 82 s each on 8 vCPUs (AMD EPYC, Intel Xeon).", "r²SCAN+rVV10 relaxation in our DFT code, with the learned potential PET-MAD choosing the steps, 4 runs (97 atoms): 29 to 44 s each on 16 vCPUs (AMD EPYC).", "r²SCAN+rVV10 single point in our DFT code, with a search for lower electronic states, 19 runs (97 atoms): 73 to 423 s each on 16 vCPUs (AMD EPYC, AMD EPYC 9755, Intel Xeon, Intel Xeon 6975P-C).", "search for the step's paths with the learned potential PET-MAD and D3(BJ) (97 atoms): 3,629 s on 16 vCPUs (AMD EPYC).", "r²SCAN+rVV10 search for saddles and their ends in our DFT code, with the learned potential PET-MAD choosing the steps, 2 runs (97 atoms): 1,834 to 7,819 s each on 16 vCPUs (AMD EPYC).", "rev-vdW-DF2 single point in our DFT code, with a search for lower electronic states (97 atoms): 36 s on 16 vCPUs (AMD EPYC).", "RPBE single point in our DFT code, with a search for lower electronic states (97 atoms): 111 s on 16 vCPUs (Intel Xeon).", "HSE06-D3(BJ) single point in our DFT code, with a search for lower electronic states (97 atoms): 286 s on 16 vCPUs (Intel Xeon).", "rev-vdW-DF2 single points on 3 structures in our DFT code, with a search for lower electronic states (97 atoms): 413 s on 16 vCPUs (Intel Xeon).", "RPBE single points on 3 structures in our DFT code, with a search for lower electronic states (97 atoms): 460 s on 16 vCPUs (Intel Xeon).", "HSE06-D3(BJ) single points on 3 structures in our DFT code, with a search for lower electronic states (97 atoms): 1,119 s on 16 vCPUs (AMD EPYC).", "r²SCAN+rVV10 force constants by finite differences in our DFT code, 4 runs (97 atoms): 235 to 1,711 s each on 16 vCPUs (AMD EPYC, Intel Xeon)."]}